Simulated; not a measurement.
{"formula": "RbPbVO5", "space_group": "C2/c", "property": "Bader charges", "method": {"name": "r²SCAN, with Bader's analysis of the density", "program": "our DFT code", "known_error": "In our tests on over 100 crystals, our DFT code's and VASP's mean charges of an element differed by 0.01 e in the median, and by about 0.3 e at most, in perchlorates, where our DFT code's match a calculation with all the electrons."}, "notes": ["Sites are numbered by element in the order of the structure's list, and are given only where an element's atoms differ by 0.05 e or more.", "A Bader charge is not an oxidation state: in a salt it's usually smaller, and in an alloy it also counts how the atoms share the space.", "Our own script averages the atoms' charges, and gives any maximum of the density on a bond between two like atoms of a non-metal or metalloid to those atoms.", "The values leave out spin–orbit coupling.", "The remaining notes are on the crystal's structure and ground state.", "The gap in r²SCAN is typically 20 to 30% too narrow, by our tests."], "values": {"mean_charges_e": {"Rb": 0.87, "Pb": 2.21, "V": 2.27, "O": -1.07}, "charges_of_unlike_sites_e": {"O1": -1.03, "O2": -1.08, "O3": -1.08}, "mean_basin_volumes_Å3": {"Rb": 23.6, "Pb": 14.4, "V": 7.7, "O": 16.2}}, "structure": {"cell": {"a": 7.368, "b": 10.002, "c": 7.58, "beta": 114.72}, "sites": [["Rb", "4e", 0, 0.3434, 0.25], ["Pb", "4a", 0, 0, 0], ["V", "4e", 0, 0.6926, 0.25], ["O", "4e", 0, 0.0772, 0.25], ["O", "8f", 0.0901, 0.2056, 0.6217], ["O", "8f", 0.1857, 0.4098, 0.9031]], "relaxed_in": "r²SCAN", "starting_structure": "a calculated one from the Alexandria database"}, "ground_state": {"method": "r²SCAN", "program": "our DFT code", "energy_above_hull_meV_per_atom": 41, "magnetic_order": "none"}, "run_times": {"this_property": ["Our DFT code, r²SCAN single point with Bader charges (16 atoms, 180 k-points): 18 s on 16 vCPUs (Intel Xeon)."]}}